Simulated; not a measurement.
{"material": "amorphous SiO₂/largely crystalline HfO₂ with an oxide layer of 75% Pm and 25% Eu", "family": "dipole layers between amorphous silica and largely crystalline hafnia", "design": {"dopant": "Eu", "codopant": "Pm", "share": 75}, "added_cations_1e14_per_cm2": {"Eu": 1.81, "Pm": 5.44}, "method": "Learned potentials made this structure. NEP89 quenched the two films, and PET-MAD relaxed them, and then, with every mass set to 25 u, melted the middle of the stack at 5000 K, held it at 3200 K for 4.5 ps, cooled it to 1400 K in 9 ps and then to 100 K, and relaxed it. r²SCAN in VASP at 420 eV (PAW, Γ point, dipole correction) then relaxed it for up to 12 steps, towards 0.12 eV/Å. Atoms tagged 0 stayed where the potentials put them, and those tagged 2 moved as one body. A threshold shift is the vacuum step of a blank, which is the same stack with a layer of HfO₂, less this stack's. The learned potential is poor for open 4f shells, so it melted Y in place of Eu, and only the DFT relaxation tells the two apart. There Eu is trivalent, with its 4f electrons held in the core, so their levels are left out of the gap. The learned potential is poor for open 4f shells, so it melted La in place of Pm, and only the DFT relaxation tells the two apart. There Pm is trivalent, with its 4f electrons held in the core, so their levels are left out of the gap. Our DFT code has no PAW file of Eu, Gd or Yb with 4f in the core, so VASP calculated these cells. The undoped ones are our DFT code's.", "check_against_measurements": "This method missed its check: for six elements, differences between mean shifts were 0.32 V off, where 0.25 was allowed and predicting no change gives 0.44. That supports a large change's direction, and not its size. The other quantities are unchecked. No measured shift was compared for Eu. No measured shift was compared for Pm.", "limits": "There is no silicon channel, gate metal or fixed charge, and the layer was put at the interface by hand. The potentials have no explicit long-range electrostatics. PET-MAD's energies favour large dipoles more than r²SCAN's do, so it probably exaggerates differences between layers. The slab's free faces can set its gap. The melt's height is fixed by an assumed volume for each oxide, which the added thickness mostly repeats.", "note": "This is one small glass. Its step scatters from glass to glass by 0.6 to 1.2 V, depending on the layer, so only the mean of many is a prediction. A state's shares are of its weight inside VASP's PAW spheres, and another division would give other shares.", "caution": "Some of these results are doubtful; see the notes after them.", "zero_of_the_shifts": "The blank only adds HfO₂ to HfO₂, which should shift nothing, yet its vacuum step lies 0.26 ± 0.05 V from that of the stack with no layer, for an unknown cause. So the zero of these shifts is unsure by about that much, and those from the blank were mostly more negative than the measured ones.", "threshold_shift_of_all_cells_V": {"mean": -0.5, "standard_error": 0.063, "cells": 128, "mean_from_the_stack_with_no_layer": -0.236}, "r2SCAN": {"vacuum_step_hafnia_less_silica_eV": -1.05, "slab_gap_eV": 4.327, "highest_filled_state_shares": {"Si": 0.0, "O": 0.92, "Hf": 0.04, "Pm": 0.02, "Eu": 0.01}, "lowest_empty_state_shares": {"Si": 0.0, "O": 0.15, "Hf": 0.85, "Pm": 0.0, "Eu": 0.0}, "threshold_shift_V": -0.191, "largest_force_left_eV_per_angstrom": 0.196, "dopants": {"Eu": {"effective_coordination_number": 5.44, "oxygen_bond_angstrom": 2.325, "share_of_its_oxygens_on_Si": 0.36, "share_of_its_oxygens_on_Hf": 0.64}, "Pm": {"effective_coordination_number": 4.92, "oxygen_bond_angstrom": 2.361, "share_of_its_oxygens_on_Si": 0.69, "share_of_its_oxygens_on_Hf": 0.38}}, "Si_O_Si_bridges": 40, "oxygens_on_one_Si": 18, "O_O_bonds": 0}, "structure_from_the_learned_potentials": {"cell_angstrom": [10.5, 10.5, 29.0], "elements": "Si Si O O O O Si Si O Si Si Si O O Si O O O O O Si Si Si O Si Si O O Si Si O Si O O O O O Si Si O O O O O O O O O O O Si O Si O O O Si O O O Si O O O O O O O O Si Si O O O O O Hf Hf Hf O O O Hf O O O O O Hf O Hf O Hf O O O O Hf O O Hf O Hf Hf Hf O O Hf Hf O Hf O O O O O Hf O O O O O Hf Hf Hf O Hf O Hf O O O O O O Hf O O O O O Hf O Hf Pm O O O Eu Pm O Eu O O O O O Pm O O O Pm Pm Pm", "tags": "11101110100010000010101010011111000100001110011001001010010111100110010111211111121212222121212112221222111211222212111221212112221111222222112111111111111111111111", "positions_angstrom": [[2.036, 4.729, 16.59], [8.182, 1.013, 9.06], [1.952, 5.94, 9.636], [2.651, 1.291, 7.1], [2.892, 1.203, 13.028], [8.04, 9.932, 12.174], [2.404, 5.917, 11.234], [8.625, 1.405, 5.99], [7.26, 7.504, 12.7], [2.862, 2.906, 7.03], [1.826, 6.92, 8.383], [10.411, 3.842, 5.941], [4.791, 3.757, 13.234], [6.499, 3.457, 7.264], [7.624, 4.631, 7.308], [4.256, 3.054, 6.109], [7.015, 5.874, 6.484], [8.949, 10.359, 5.568], [0.477, 4.753, 15.951], [7.37, 8.236, 5.442], [7.966, 0.445, 13.469], [3.783, 0.12, 7.138], [2.691, 3.124, 9.988], [3.461, 9.398, 6.106], [7.044, 8.717, 11.654], [7.291, 8.768, 8.648], [8.755, 1.414, 7.634], [8.826, 3.944, 11.164], [2.986, 0.68, 14.543], [7.55, 3.882, 10.108], [9.689, 1.047, 17.64], [9.253, 2.85, 12.357], [2.096, 7.242, 5.237], [6.136, 8.044, 7.758], [7.091, 1.838, 5.504], [1.754, 1.754, 9.907], [9.135, 4.276, 6.854], [0.604, 6.722, 5.724], [6.324, 7.329, 6.295], [3.176, 3.6, 8.489], [0.03, 1.915, 11.866], [2.802, 4.712, 14.976], [7.46, 2.309, 9.714], [7.843, 4.937, 8.872], [9.776, 2.42, 5.359], [7.486, 8.169, 10.14], [1.32, 8.336, 9.058], [1.421, 3.504, 6.524], [3.222, 7.095, 7.56], [6.275, 4.318, 10.978], [3.409, 7.758, 6.082], [8.639, 8.682, 7.689], [4.822, 4.103, 11.685], [4.869, 7.239, 5.573], [5.532, 9.257, 11.569], [10.0, 7.893, 5.46], [8.78, 8.806, 6.041], [1.209, 10.069, 11.015], [7.026, 10.352, 8.896], [3.995, 5.507, 11.414], [0.47, 0.971, 10.612], [8.867, 3.731, 18.666], [4.11, 2.829, 10.793], [5.224, 0.85, 6.913], [3.758, 9.966, 8.598], [1.752, 1.358, 15.478], [1.912, 4.074, 11.032], [0.204, 5.249, 5.104], [0.657, 6.54, 7.342], [1.119, 8.437, 10.669], [5.748, 2.313, 6.392], [9.582, 0.658, 9.846], [6.248, 2.508, 20.248], [6.255, 5.725, 20.288], [7.888, 2.438, 23.891], [8.818, 8.391, 16.675], [9.983, 6.635, 16.226], [7.502, 5.351, 18.572], [5.153, 7.494, 19.776], [1.324, 4.7, 18.243], [6.91, 0.641, 18.088], [2.638, 5.942, 23.884], [10.068, 7.834, 19.842], [10.329, 2.44, 23.834], [0.927, 9.375, 20.264], [7.89, 5.936, 23.886], [2.631, 9.441, 23.888], [10.283, 7.693, 21.877], [9.034, 7.69, 23.463], [0.655, 2.447, 20.129], [6.447, 9.437, 22.363], [6.071, 9.411, 20.075], [9.035, 0.687, 23.466], [1.032, 6.139, 20.298], [7.56, 4.184, 22.074], [9.047, 6.071, 19.725], [6.752, 2.577, 15.902], [3.781, 0.689, 23.464], [5.034, 0.688, 21.879], [7.563, 0.685, 22.077], [5.426, 0.829, 19.535], [5.034, 7.687, 21.877], [3.782, 7.69, 23.46], [3.784, 4.19, 23.465], [0.065, 0.595, 19.446], [5.285, 6.289, 15.063], [3.147, 3.555, 17.014], [1.198, 5.942, 22.357], [5.965, 0.709, 16.11], [4.517, 0.412, 17.711], [6.448, 5.936, 22.362], [7.562, 7.689, 22.075], [5.034, 4.188, 21.88], [10.285, 0.689, 21.878], [3.573, 8.213, 18.9], [10.33, 5.942, 23.831], [2.98, 1.592, 17.445], [6.684, 7.358, 18.405], [3.79, 5.765, 19.701], [2.312, 7.693, 22.069], [2.313, 0.692, 22.072], [3.83, 2.254, 19.311], [6.447, 2.435, 22.364], [10.463, 4.346, 19.697], [1.195, 9.442, 22.358], [9.007, 9.477, 19.393], [7.496, 9.169, 18.011], [10.326, 9.442, 23.833], [1.198, 2.441, 22.36], [2.636, 2.441, 23.889], [6.312, 9.215, 16.353], [6.568, 0.193, 14.222], [1.591, 0.414, 18.156], [2.982, 9.589, 14.756], [5.072, 9.437, 23.831], [9.035, 4.186, 23.461], [5.078, 2.437, 23.837], [5.08, 5.941, 23.837], [7.883, 9.438, 23.896], [2.312, 4.191, 22.074], [5.8, 4.348, 18.032], [4.817, 4.019, 19.723], [10.284, 4.187, 21.875], [2.286, 6.731, 18.725], [1.784, 3.421, 13.419], [10.288, 7.823, 11.245], [8.0, 1.956, 12.772], [0.456, 7.515, 18.054], [5.01, 4.158, 15.454], [3.832, 10.356, 10.807], [8.274, 5.516, 16.762], [6.981, 7.594, 14.964], [9.865, 3.77, 13.51], [1.555, 5.849, 12.656], [9.197, 0.389, 14.532], [0.822, 7.777, 15.248], [8.935, 6.633, 14.539], [2.943, 7.187, 14.51], [4.178, 1.471, 15.428], [2.488, 7.762, 11.335], [2.675, 6.26, 16.824], [9.431, 6.197, 12.455], [8.97, 2.942, 16.425], [0.257, 9.969, 16.041]]}, "structure_after_r2SCAN": {"cell_angstrom": [10.5, 10.5, 29.0], "elements": "Si Si O O O O Si Si O Si Si Si O O Si O O O O O Si Si Si O Si Si O O Si Si O Si O O O O O Si Si O O O O O O O O O O O Si O Si O O O Si O O O Si O O O O O O O O Si Si O O O O O Hf Hf Hf O O O Hf O O O O O Hf O Hf O Hf O O O O Hf O O Hf O Hf Hf Hf O O Hf Hf O Hf O O O O O Hf O O O O O Hf Hf Hf O Hf O Hf O O O O O O Hf O O O O O Hf O Hf Pm O O O Eu Pm O Eu O O O O O Pm O O O Pm Pm Pm", "tags": "11101110100010000010101010011111000100001110011001001010010111100110010111211111121212222121212112221222111211222212111221212112221111222222112111111111111111111111", "positions_angstrom": [[1.974, 4.567, 16.257], [8.193, 0.989, 9.054], [1.916, 5.873, 9.589], [2.651, 1.291, 7.1], [2.829, 1.244, 12.708], [7.977, 9.677, 12.193], [2.296, 5.77, 11.192], [8.625, 1.405, 5.99], [7.168, 7.222, 12.52], [2.862, 2.906, 7.03], [1.826, 6.92, 8.383], [10.411, 3.842, 5.941], [4.964, 3.566, 13.118], [6.499, 3.457, 7.264], [7.624, 4.631, 7.308], [4.256, 3.054, 6.109], [7.015, 5.874, 6.484], [8.949, 10.359, 5.568], [0.408, 4.606, 15.642], [7.37, 8.236, 5.442], [7.786, 0.372, 13.288], [3.783, 0.12, 7.138], [2.69, 3.018, 9.943], [3.461, 9.398, 6.106], [6.947, 8.526, 11.591], [7.291, 8.768, 8.648], [8.755, 1.414, 7.634], [8.8, 3.914, 11.131], [2.902, 0.554, 14.167], [7.52, 3.86, 10.063], [9.577, 0.808, 17.282], [9.17, 2.717, 12.243], [2.096, 7.242, 5.237], [6.136, 8.044, 7.758], [7.091, 1.838, 5.504], [1.756, 1.655, 9.819], [9.135, 4.276, 6.854], [0.604, 6.722, 5.724], [6.324, 7.329, 6.295], [3.176, 3.6, 8.489], [0.022, 1.877, 11.774], [2.719, 4.568, 14.652], [7.465, 2.296, 9.668], [7.843, 4.937, 8.872], [9.776, 2.42, 5.359], [7.482, 8.086, 10.085], [1.368, 8.32, 9.09], [1.421, 3.504, 6.524], [3.222, 7.095, 7.56], [6.212, 4.324, 10.845], [3.409, 7.758, 6.082], [8.639, 8.682, 7.689], [4.811, 3.998, 11.612], [4.869, 7.239, 5.573], [5.458, 9.114, 11.461], [10.0, 7.893, 5.46], [8.78, 8.806, 6.041], [1.238, 10.006, 11.027], [7.026, 10.352, 8.896], [3.875, 5.367, 11.478], [0.493, 0.887, 10.559], [8.86, 3.622, 18.084], [4.118, 2.738, 10.702], [5.224, 0.85, 6.913], [3.758, 9.966, 8.598], [1.604, 1.161, 15.063], [1.866, 3.948, 10.97], [0.204, 5.249, 5.104], [0.657, 6.54, 7.342], [1.107, 8.372, 10.698], [5.748, 2.313, 6.392], [9.59, 0.58, 9.816], [6.189, 2.326, 19.831], [6.255, 5.53, 19.838], [7.844, 2.229, 23.447], [8.89, 8.273, 16.445], [10.03, 6.541, 15.91], [7.469, 5.189, 18.092], [5.145, 7.295, 19.346], [1.308, 4.533, 17.9], [6.834, 0.488, 17.795], [2.594, 5.734, 23.441], [10.019, 7.633, 19.433], [10.285, 2.232, 23.39], [0.9, 9.158, 19.839], [7.846, 5.728, 23.442], [2.587, 9.233, 23.445], [10.239, 7.484, 21.433], [8.99, 7.481, 23.02], [0.57, 2.244, 19.68], [6.403, 9.229, 21.92], [6.052, 9.201, 19.674], [8.991, 0.478, 23.022], [0.968, 5.931, 19.894], [7.516, 3.975, 21.63], [9.002, 5.884, 19.25], [6.75, 2.41, 15.687], [3.737, 0.48, 23.02], [4.99, 0.479, 21.435], [7.519, 0.476, 21.634], [5.356, 0.627, 19.171], [4.99, 7.478, 21.433], [3.738, 7.482, 23.017], [3.74, 3.981, 23.022], [0.005, 0.374, 19.048], [5.052, 6.234, 14.799], [3.021, 3.332, 16.661], [1.154, 5.734, 21.914], [5.889, 0.591, 15.811], [4.444, 0.181, 17.384], [6.404, 5.728, 21.919], [7.518, 7.48, 21.632], [4.99, 3.979, 21.437], [10.241, 0.48, 21.434], [3.564, 8.03, 18.527], [10.286, 5.733, 23.387], [2.913, 1.375, 17.096], [6.643, 7.22, 17.948], [3.773, 5.574, 19.33], [2.268, 7.484, 21.626], [2.269, 0.483, 21.629], [3.782, 2.076, 18.91], [6.403, 2.226, 21.92], [10.398, 4.155, 19.251], [1.151, 9.233, 21.915], [8.964, 9.299, 19.09], [7.48, 9.066, 17.695], [10.282, 9.233, 23.39], [1.154, 2.232, 21.917], [2.592, 2.233, 23.446], [6.447, 9.158, 15.952], [6.305, 0.287, 13.878], [1.489, 0.184, 17.699], [2.999, 9.455, 14.186], [5.028, 9.229, 23.388], [8.991, 3.977, 23.018], [5.034, 2.229, 23.394], [5.036, 5.733, 23.393], [7.839, 9.229, 23.453], [2.268, 3.982, 21.63], [5.73, 4.216, 17.625], [4.785, 3.826, 19.32], [10.24, 3.978, 21.432], [2.274, 6.554, 18.384], [1.554, 3.319, 13.279], [10.22, 7.807, 11.163], [7.904, 1.774, 12.405], [0.473, 7.317, 17.72], [4.936, 4.066, 15.273], [3.788, 10.292, 10.801], [8.08, 5.574, 16.261], [6.982, 7.251, 14.868], [9.687, 3.497, 13.54], [1.307, 5.686, 12.523], [8.956, 0.465, 14.44], [0.866, 7.742, 15.075], [9.103, 6.65, 14.2], [2.88, 7.068, 14.216], [4.043, 1.273, 15.175], [2.415, 7.618, 11.401], [2.659, 6.076, 16.499], [9.321, 6.141, 12.176], [8.933, 2.629, 15.955], [0.129, 9.86, 15.706]]}, "notes_on_the_results": {"known_limit": "Where our DFT code holds a lanthanide's 4f shell in the core, it uses pslibrary's PAW files with an added f projector. That projector was set by agreement with VASP, so a repeat in VASP isn't wholly independent. "}, "run_times": ["melt and quench of 2 cells with the learned potential PET-MAD, 64 runs (164 atoms): 1,916 to 7,999 s each on 4 vCPUs (AMD EPYC, Intel Xeon).", "r²SCAN relaxation in VASP, 128 runs (164 atoms): 861 to 7,116 s each on 16 vCPUs (AMD EPYC, Intel Xeon).", "HSE06 single point in VASP, 4 runs (164 atoms): 1,146 to 2,007 s each on 16 vCPUs (AMD EPYC)."]}